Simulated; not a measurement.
{"formula": "Ba2Zn3Ge", "space_group": "Fmmm", "property": "Bader charges", "method": {"name": "r²SCAN, with Bader's analysis of the density", "program": "our DFT code", "known_error": "In our tests on over 100 crystals, our DFT code's and VASP's mean charges of an element differed by 0.01 e in the median, and by about 0.3 e at most, in perchlorates, where our DFT code's match a calculation with all the electrons."}, "notes": ["Sites are numbered by element in the order of the structure's list, and are given only where an element's atoms differ by 0.05 e or more.", "A Bader charge is not an oxidation state: in a salt it's usually smaller, and in an alloy it also counts how the atoms share the space.", "Our own script averages the atoms' charges, and gives any maximum of the density on a bond between two like atoms of a non-metal or metalloid to those atoms.", "Electrons between the atoms, as in an electride, count as an atom's unless the density has a maximum there."], "structure": {"cell": {"a": 9.073, "b": 9.547, "c": 15.536}, "sites": [["Ba", "8f", 0.25, 0.25, 0.25], ["Ba", "8h", 0, 0.2315, 0], ["Zn", "8i", 0, 0, 0.1716], ["Zn", "16n", 0.2403, 0, 0.416], ["Ge", "8i", 0, 0, 0.3349]], "relaxed_in": "r²SCAN", "starting_structure": "a calculated one from the Alexandria database"}, "values": {"mean_charges_e": {"Ba": 1.2, "Zn": -0.41, "Ge": -1.16}, "charges_of_unlike_sites_e": {"Zn1": -0.38, "Zn2": -0.43}, "mean_basin_volumes_Å3": {"Ba": 29.7, "Zn": 25.4, "Ge": 32.8}}, "ground_state": {"method": "r²SCAN", "program": "our DFT code", "energy_above_hull_meV_per_atom": 58, "magnetic_order": "none"}, "run_times": {"this_property": ["Our DFT code, r²SCAN single point with Bader charges (12 atoms, 288 k-points): 17 s on 16 vCPUs (AMD EPYC)."]}}